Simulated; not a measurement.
{"formula": "YCuSb", "space_group": "P-6m2", "property": "relaxed structure and formation energy", "method": {"name": "r²SCAN", "program": "dft", "known_error": "On compounds other than oxides and halides in our tests, it missed measured formation enthalpies by 0.06 eV per atom and volumes by 1.6% on average. Its competing phases and elements may have used any of our builds. Put on one zero, their energies agreed within 0.13 meV per atom in nine of ten, but about one magnetic run in fifty ended in another state."}, "notes": ["A learned potential took the relaxation's first steps, and DFT finished it. No distortion of lower symmetry was looked for, except any that an order of spins or orbitals brings, so the crystal may be unstable against one.", "The values with spin–orbit coupling rest on a further run, with no atom moved. All the others leave it out.", "The hull is built from a list of measured and predicted phases of these elements, in the same method. Most of those were relaxed by a learned potential and then loosely by DFT, which in a few left the potential's cell as it was.", "In our tests the cohesive energies of 22 transition metals missed by 0.4 eV per atom on average, and a compound carries its elements' errors in proportion.", "The states at the Fermi level are averaged over about 0.1 eV.", "The formation energy is relative to hcp Y (ferromagnetic in r²SCAN, unlike the real metal; the moments lower that metal by about 40 meV per Y atom), fcc Cu and rhombohedral Sb.", "Our list of phases has no other structure of this formula, so none was compared."], "structure": {"cell": {"a": 4.303, "c": 4.129}, "sites": [["Y", "1a", 0, 0, 0], ["Cu", "1d", "1/3", "2/3", 0.5], ["Sb", "1f", "2/3", "1/3", 0.5]], "relaxed_in": "r²SCAN", "before_relaxation": {"source": "a calculated one from the Alexandria database", "space_group": "P3m1", "cell": {"a": 4.335, "c": 4.121}, "sites": [["Y", "1a", 0, 0, 0], ["Cu", "1b", "1/3", "2/3", 0.4688], ["Sb", "1c", "2/3", "1/3", 0.5059]]}}, "values": {"formation_energy_eV_per_atom": -0.794, "energy_above_hull_meV_per_atom": 139, "cohesive_energy_eV_per_atom": 4.31, "band_gap_eV": 0.0, "states_at_fermi_level_per_eV_per_atom": 0.49, "unenhanced_sommerfeld_coefficient_mJ_per_K2_per_mol_of_atoms": 1.15, "density_g_per_cm3": 6.88, "volume_Å3_per_atom": 22.07, "magnetic_order": "none", "formation_energy_with_spin_orbit_eV_per_atom": -0.792, "band_gap_with_spin_orbit_eV": 0.0, "states_at_fermi_level_with_spin_orbit_per_eV_per_atom": 0.49, "dimensions_of_bonding": 3, "is_polar": false, "nearest_neighbours_Å": {"Cu–Sb": 2.48, "Y–Sb": 3.23}, "neighbours": {"Y": "6 Sb at 3.23 Å and 6 Cu at 3.23 Å", "Cu": "3 Sb at 2.48 Å and 6 Y at 3.23 Å", "Sb": "3 Cu at 2.48 Å and 6 Y at 3.23 Å"}, "lowest_mixture_of_other_formulas": [{"formula": "YSb", "space_group": "Fm-3m", "share_of_atoms": 0.667, "formation_energy_eV_per_atom": -1.399, "structure_is_from": "the Materials Project"}, {"formula": "Cu", "share_of_atoms": 0.333}], "energy_above_that_mixture_meV_per_atom": 139}, "notes_on_the_results": {"notes": ["The crystal's relaxation began in space group P3m1 with 3 atoms in the primitive cell, and ended within 0.03 Å of the higher symmetry of space group P-6m2.", "No lower state came from starting with parallel or opposed spins."]}, "run_times": {"relaxation_and_ground_state": ["The learned potential PET-MAD, first guess at the structure, which DFT may not use (3 atoms): 11 s on 4 vCPUs (Intel Xeon).", "r²SCAN single point, 9 runs: from 7 s (3 atoms, 576 k-points, light settings) to 42 s (6 atoms, 288 k-points, spin-polarised, light settings) on 4 vCPUs (Intel Xeon), summing to 2.7 min.", "r²SCAN relaxation (3 atoms, 675 k-points, 7 steps): 22 s on 4 vCPUs (Intel Xeon).", "r²SCAN relaxation (3 atoms, 3,888 k-points, 4 steps): 11 s on 16 vCPUs (Intel Xeon).", "r²SCAN single point with band energies (3 atoms, 810 k-points, bands at 392 k-points): 17 s on 4 vCPUs (Intel Xeon).", "r²SCAN single point with density of states (3 atoms, 2,688 k-points): 33 s on 4 vCPUs (Intel Xeon).", "r²SCAN+SOC single point with density of states (3 atoms, 2,688 k-points): 23 s on 16 vCPUs (Intel Xeon).", "Together these used 25 vCPU-minutes."]}}